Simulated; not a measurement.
{"property": "capture of carriers at a defect's level", "host": "β-Si₃N₄", "formula": "Si3N4", "space_group": "P6_3/m", "defect": "Al on a site of Si next to Si on a site of N", "symbol": "Al_Si–Si_N", "level": "(+2/+1)", "lies_on": "site 1 of N's 2 kinds (3 Si at a mean 1.73 Å in the crystal)", "series": ["Capture at the levels of Al_Si–Si_N in β-Si₃N₄", "Capture at the (+2/+1) level of Al_Si in β-Si₃N₄, alone and with a neighbouring defect", "Capture at the (+2/+1) level of Si_N in β-Si₃N₄, alone and with a neighbouring defect"], "method": "Every value is calculated by DFT, and not measured, in our plane-wave PAW DFT code. Each is under its method's name: the screened hybrid HSE06; DD-r²SCAN, which is r²SCAN with a share of 1/ε∞ = 0.248 of unscreened exact exchange; the middle-range hybrid HISS; or plain r²SCAN, whose gap is too narrow. The cell has 168 sites, on r²SCAN's lattice, with one mean-value k-point and smooth cutoffs centred on 480 eV (HSE06 and HISS) and 510 eV (DD-r²SCAN and r²SCAN). Each charge's start came from a search of many sites, shapes and spins in r²SCAN and HSE06, on an earlier build. HSE06 relaxed those starts. To find two states that a downhill path joins, one charge's structure is then given the other charge and relaxed. Each method relaxed both states at those spins, and followed each along the line through the minima, with closed shells kept unpolarised. Lower electronic states were searched for at both minima's structures, and not at the other points. The points take a looser SCF tolerance than the default, which moved a test's energy by under 0.2 meV. Where the carrier leaves its orbital on the defect, the difference of the two curves is extended as a straight line. Levels have Kumagai and Oba's correction (Phys. Rev. B 89, 195205), and count from that method's own band edges. The ions beyond the cell are added, as a second vibration that a point charge displaces, to the relaxation energies, Huang–Rhys factors, light, barriers and cross-sections. Cross-sections follow Alkauskas, Yan and Van de Walle (Phys. Rev. B 90, 075202), on each method's anharmonic curves. All take HSE06's electron–phonon coupling with the bands within 26 meV of the edge, uncorrected for the cell's charge, and a point charge's Sommerfeld factor at HSE06's harmonic mean mass. That analysis is by our own code. There is no spin–orbit coupling, dispersion term, vibrational entropy or narrowing of the gap by vibrations.", "lab_check": {"result": "This kind missed most of the marks that were set before it was compared with measurements. Only its levels passed. The figures are HSE06's, mostly for Si, Ge and GaN, and no gate oxide or silicon nitride was checked.", "levels": "Passed in HSE06 and DD-r²SCAN, and missed in the other two. 55 of 57 were found, and missed by 0.13 eV on average (10% of the gap), and by up to 0.67. DD-r²SCAN's missed by 0.13, HISS's by 0.18 and r²SCAN's by 0.28. Differences within a host missed by 0.14 eV, which is 90% of their mean size, though those over 0.2 eV had the right sign in 93% of pairs. The only three in oxides (Ga₂O₃ and ZnO) were all about 0.4 eV too shallow (34 to 71% of their depth). HSE06's gaps of GaN and AlN are 8% too narrow, and the other hybrids' 5 to 16% too wide. Oxides' gaps may be further off.", "relaxation_energies": "Missed. 20 were too large by 0.17 eV on average (53% of the measured mean), as an offset and not a factor, and the other hybrids' were larger still. In GaN about 0.07 eV of that comes from how the measured ones are defined. Changes within a host were good to 28%, and those over 0.1 eV had the right sign in 96% of pairs. Ten phonon energies were 37% too low, largely as they leave out the ions beyond the cell.", "light": "Missed. All 16 energies were too low, by 0.45 eV on average (17%; DD-r²SCAN's missed by 12% and HISS's by 11%) and by up to 1.3 in ZnO, though changes over 0.2 eV within a host all had the right sign. Ten widths in GaN were within 11% on average, but their order was unreliable.", "cross_sections": "Missed badly. 30 of 44 got a value. The 16 that release under three times their relaxation energy were off by a median factor of 10, and by up to 10⁵. The other 14 were off by a median factor of about 6,000, and by up to 10¹⁰ or more, nearly all too low, as were all 7 at attractive centres.", "barriers": "Missed. The cross-sections' own had a value for only 11, which missed by 0.02 eV on average, or as much as their size. Of the 16 classical barriers on the curves, 8 were under 0.1 eV, and the rest were 0.12 to 2.3 eV. So a high barrier or a small cross-section here doesn't show that the real capture is slow."}, "known_error": "A random sample, of 69 levels of 25 defects, was repeated in HSE06 in a cell about twice as large, at one k-point. In gaps over 2 eV the levels moved by 0.3% of the gap on average, the relaxation energies by 1.5% of their mean and the barriers by 5% of theirs. In narrower gaps those were 1.3%, 7% and 27%, the last mostly in a few cases. Cross-sections typically moved under twofold, but at worst by over 10⁵ (in Ge). By the later, fuller set of those repeats, about one in nine distances between the minima, and one in seven Huang–Rhys factors, moved by 10% or more. Searching 26 crossings in all coordinates changed their barriers by about 20% of their mean, and lowered 5 by over 0.1 eV. In a small cell, VASP's HSE06 repeated 172 sums of the two relaxation energies to 0.3% of their mean in the wider gaps, and to 0.5% in the narrower. In one more it ended in another electronic state, and was 55% higher. A barrier that rests on an extended curve is rough. Searching 61 defects again, with three times the random moves, found a lower state at 7 of their 183 stable charges (4%).", "definitions": "Q is the mass-weighted distance along the straight line from the higher charge's minimum (x = 0) to the lower's (x = 1). A charge's relaxation energy is its energy at the other's structure above its own minimum. Its phonon energy is from the cell's curvature along Q about that minimum, and its Huang–Rhys factor counts the phonons in its relaxation. A barrier on the curves is the least classical energy at which the two states meet, with the carrier at its band's edge. Tunnelling or a crossing off the line can make a real activation energy far lower, and a repulsive centre's field adds to it. Marcus's is (released − λ)²/4λ, for the mean relaxation energy λ, where the two are within twofold. A capture is inverted if it releases more than the final charge's relaxation energy. Light's energies are vertical ones, between the level and that band's edge. They're given where they lie in the gap and both charges keep the carrier on the defect, and don't show that it glows. A width is at half height, for a Gaussian. It takes one vibration along the line for all those in the cell, and so is narrower than they would give wherever soft and stiff ones both take part. A cross-section is for direct capture by many phonons alone, into one final structure, and is the coefficient over √(3kT/m), with the density-of-states mass. It leaves out capture through excited or hydrogen-like states, other vibrations, Auger capture and light, so a real one can be far larger. The carrier is taken to be in its band, though many oxides trap holes by themselves. A host's atom between the sites, with an empty site beside it, has sometimes just swung aside by about 1 Å, with its bonds whole. A small v is a vacancy.", "notes_with_values_in_HSE06_unless_they_name_another_method": ["Some of these results are doubtful; see the notes after them."], "band_gap_eV": {"HSE06": 5.77, "DD-r²SCAN": 6.95, "HISS": 6.62, "r²SCAN": 4.99}, "level_above_valence_band_eV": {"HSE06": 1.86, "DD-r²SCAN": 2.23, "HISS": 2.2, "r²SCAN": 1.19}, "distance_between_the_minima_u½Å": {"HSE06": 4.42, "DD-r²SCAN": 4.47, "HISS": 4.57, "r²SCAN": 4.43}, "longest_move_of_an_atom_Å": {"HSE06": 0.54, "DD-r²SCAN": 0.55, "HISS": 0.56, "r²SCAN": 0.55}, "part_of_each_relaxation_energy_from_ions_beyond_the_cell_eV": 0.21, "states": [{"charge": 2, "net_spin_μB": 0, "structure_in_HSE06": "One Al lies between the sites, with 4 N at 1.79 to 2.06 Å. One Si lies 0.87 Å from a 3-fold site of N, with 2 N at 1.91 to 1.96 Å and 2 Si at 2.25 to 2.34 Å. A 4-fold site of Si is empty, 1.34 Å from the Al and 1.51 Å from the Si. Those two atoms are 2.78 Å apart.", "relaxation_energy_eV": {"HSE06": 1.71, "DD-r²SCAN": 1.75, "HISS": 1.85, "r²SCAN": 1.54}, "phonon_energy_meV": {"HSE06": 39, "DD-r²SCAN": 39, "HISS": 40, "r²SCAN": 38}, "Huang_Rhys_factor": {"HSE06": 40.0, "DD-r²SCAN": 41.0, "HISS": 43.0, "r²SCAN": 37.0}}, {"charge": 1, "net_spin_μB": 1, "structure_in_HSE06": "One Al lies 0.80 Å from a 4-fold site of Si, with 3 N at 1.77 to 1.79 Å and 1 Si at 2.49 Å. One Si lies 0.63 Å from a 3-fold site of N, with 1 N at 1.91 Å, 2 Si at 2.21 Å and 1 Al at 2.49 Å. Those two atoms are 2.49 Å apart.", "relaxation_energy_eV": {"HSE06": 1.55, "DD-r²SCAN": 1.7, "HISS": 1.8, "r²SCAN": 1.5}, "phonon_energy_meV": {"HSE06": 28, "DD-r²SCAN": 29, "HISS": 30, "r²SCAN": 28}, "Huang_Rhys_factor": {"HSE06": 50.0, "DD-r²SCAN": 52.0, "HISS": 54.0, "r²SCAN": 48.0}}], "electron_capture": {"reaction": "Al_Si–Si_N(+2) + e⁻ → Al_Si–Si_N(+1)", "centre": "attractive", "energy_released_eV": {"HSE06": 3.91, "DD-r²SCAN": 4.72, "HISS": 4.43, "r²SCAN": 3.8}, "barrier_rests_on_an_extended_curve_in": "r²SCAN", "barrier_on_the_curves_eV": {"HSE06": "not found, as too few points count", "DD-r²SCAN": "not found, as too few points count", "HISS": "not found, as too few points count"}, "Marcus's_barrier_eV": {"HSE06": 0.79, "DD-r²SCAN": 1.31, "HISS": 0.93, "r²SCAN": 0.85}, "emitted_light_eV": {"HSE06": 2.36, "DD-r²SCAN": 3.02, "HISS": 2.63, "r²SCAN": 2.3}, "its_width_at_0_K_eV": {"HSE06": 0.52, "DD-r²SCAN": 0.54, "HISS": 0.54, "r²SCAN": 0.51}, "absorbed_light_that_frees_the_carrier_eV": {"HSE06": 5.62, "DD-r²SCAN": 6.47, "HISS": 6.28}, "doubts_on_the_cross_section": "An attractive centre often captures much faster through its hydrogen-like states.", "direct_multiphonon_cross_section_at_300_K_cm²": {"r²SCAN": 5.6e-24}, "in_HSE06": {"coupling_eV_per_u½Å": 0.019, "coupling_taken_at": "Al_Si–Si_N(+1)", "Sommerfeld_factor_at_300_K": 29.0}}, "hole_capture": {"reaction": "Al_Si–Si_N(+1) + h⁺ → Al_Si–Si_N(+2)", "centre": "repulsive", "energy_released_eV": {"HSE06": 1.86, "DD-r²SCAN": 2.23, "HISS": 2.2, "r²SCAN": 1.19}, "barrier_on_the_curves_eV": {"HSE06": 0.01, "DD-r²SCAN": 0.08, "HISS": 0.04, "r²SCAN": 0.04}, "Marcus's_barrier_eV": {"HSE06": 0.01, "DD-r²SCAN": 0.04, "HISS": 0.02, "r²SCAN": 0.02}, "emitted_light_eV": {"HSE06": 0.14, "DD-r²SCAN": 0.48, "HISS": 0.34}, "absorbed_light_that_frees_the_carrier_eV": {"HSE06": 3.41, "DD-r²SCAN": 3.93, "HISS": 3.99, "r²SCAN": 2.69}, "direct_multiphonon_cross_section_at_300_K_cm²": {"HSE06": 4.4e-19, "DD-r²SCAN": 9e-20, "HISS": 2.1e-19, "r²SCAN": 1.7e-19}, "its_range_among_the_hybrids_in_decades": 0.7, "in_HSE06": {"coupling_eV_per_u½Å": 0.0079, "coupling_taken_at": "Al_Si–Si_N(+2)", "Sommerfeld_factor_at_300_K": 0.00019, "coefficient_at_300_K_cm³_per_s": 5.1e-12, "cross_section_cm²": {"150 K": 3.3e-20, "450 K": 1.4e-18}, "its_activation_energy_near_300_K_eV": 0.08}}, "agreement_between_methods": {"the_level_lies": {"in the gap's lower half": "HSE06, DD-r²SCAN, HISS and r²SCAN"}, "the_electron's_capture_is": {"inverted": "HSE06, DD-r²SCAN, HISS and r²SCAN"}, "the_hole's_capture_is": {"inverted": "HSE06, DD-r²SCAN and HISS", "not inverted": "r²SCAN"}, "range_of_λ_among_the_hybrids_as_percent_of_its_mean": 11}, "atoms_in_HSE06": {"orbital_that_takes_the_carrier": "By Löwdin's projections at x = 0.4 and one k-point, which can make like atoms differ, it has 53% on Si1 (mostly p), 12% on N1 (mostly p), 6% on Si3 (mostly p) and 5% on N3 (mostly p), and 2% on the half of the atoms that is furthest from the defect.", "bonds_and_near_distances_that_change_most_Å_from_+2_to_+1": ["N1–Si1 1.962 → 2.669", "N5–Al1 2.065 → 2.643", "Al1–Si1 2.780 → 2.492", "N1–Si4 1.842 → 1.708", "Si3–Si1 2.340 → 2.209", "N1–Al1 1.900 → 1.794"], "columns": "atom | place at x = 0, in Å from the defect's middle | move to x = 1, in Å | moments at x = 0 and 1, in μB", "nearest_atoms": ["Al1 | -1.11 0.74 -0.31 | 0.44 -0.30 0.08 | 0.00 0.11", "Si1 | 1.13 -0.69 0.52 | 0.14 -0.31 -0.12 | 0.00 0.41", "N1 | 0.05 0.80 1.20 | -0.19 0.25 0.17 | 0.00 0.09", "N2 | -0.07 0.97 -1.76 | -0.02 0.06 -0.04 | 0.00 0.02", "N3 | -1.60 -1.00 -0.22 | -0.01 -0.08 0.00 | 0.00 0.08", "N4 | 1.36 -1.09 2.37 | -0.01 0.00 -0.06 | 0.00 0.01", "N5 | -1.12 2.80 -0.21 | 0.06 0.25 -0.01 | 0.00 0.00", "Si2 | 3.20 -0.18 -0.17 | 0.03 -0.01 -0.02 | 0.00 0.04", "Si3 | 1.05 -2.92 -0.18 | 0.07 -0.20 0.00 | 0.00 0.04", "Si4 | -0.13 2.63 1.27 | -0.08 0.12 0.02 | 0.00 0.01", "N6 | 2.71 -3.47 -0.21 | 0.06 -0.17 -0.01 | 0.00 0.04"]}, "curves_in_HSE06": {"columns": "x | Q in u½Å | the cell's energy in eV above its own minimum, of Al_Si–Si_N(+2) | of Al_Si–Si_N(+1). Brackets mark a point that the curve leaves out, as one charge's electrons are changing their state there or before it, and a dash one that wasn't obtained.", "points": ["-0.62 | -2.75 | 2.667 | –", "-0.49 | -2.19 | 1.455 | –", "-0.36 | -1.57 | 0.640 | –", "-0.23 | -1.03 | 0.241 | (2.037)", "0.00 | 0.00 | 0.000 | 1.344", "0.20 | 0.88 | 0.114 | 0.862", "0.40 | 1.77 | 0.379 | 0.505", "0.60 | 2.65 | 0.717 | 0.241", "0.80 | 3.54 | 1.094 | 0.066", "1.00 | 4.42 | 1.508 | 0.000", "1.30 | 5.74 | 2.252 | 0.188", "1.52 | 6.73 | 2.981 | 0.630", "1.75 | 7.75 | 3.960 | 1.417", "1.99 | 8.81 | (5.256) | 2.606"]}, "host_crystal": {"primitive_cell_Å": ["0.0000 0.0000 -2.9061", "3.8027 -6.5865 0.0000", "-7.6055 0.0000 0.0000"], "supercell_matrix": [[0, 2, 1], [0, 1, -1], [-4, -1, 0]], "nearest_image_Å": 13.2, "means_over_directions_in_r²SCAN": {"optical_permittivity": 4.02, "static_permittivity": 7.75, "mean_longitudinal_optical_phonon_meV": 130}, "masses_of_one_band_and_valley_in_HSE06": {"electron": {"density_of_states": 0.71, "harmonic_mean": 0.47}, "hole": {"density_of_states": 1.0, "harmonic_mean": 0.96}}}, "notes_on_the_results": {"notes_with_values_in_HSE06_unless_they_name_another_method": ["In Al_Si–Si_N(+2), Al has left its site.", "Al_Si–Si_N(+1) is never the lowest charge (a negative U), by at least 0.06 eV: +2 and 0 are equal at 1.80 eV from the valence band's edge."]}, "run_times": ["HSE06 relaxation and search for lower electronic states in our DFT code, 3 runs (168 atoms): 18 to 25 s each on one H100.", "HSE06 in our DFT code: both charges' relaxations, the points of both curves, and the searches for lower electronic states (168 atoms): 125 s on one H100.", "HSE06 relaxation of the perfect supercell, and band edges in the primitive cell, in our DFT code (168 atoms): 27 s on one H200.", "HSE06 electron–phonon couplings with the band edges in our DFT code (168 atoms): 94 s on one H100.", "DD-r²SCAN in our DFT code: both charges' relaxations, the points of both curves, and the searches for lower electronic states (168 atoms): 187 s on one H100.", "DD-r²SCAN relaxation of the perfect supercell, and band edges in the primitive cell, in our DFT code (168 atoms): 17 s on one H200.", "HISS in our DFT code: both charges' relaxations, the points of both curves, and the searches for lower electronic states (168 atoms): 199 s on one H100.", "HISS relaxation of the perfect supercell, and band edges in the primitive cell, in our DFT code (168 atoms): 37 s on one H200.", "r²SCAN in our DFT code: both charges' relaxations, the points of both curves, and the searches for lower electronic states (168 atoms): 503 s on 32 vCPUs (Intel Xeon 6975P-C).", "r²SCAN relaxation of the perfect supercell, and band edges in the primitive cell, in our DFT code (168 atoms): 12 s on 32 vCPUs (AMD EPYC)."]}